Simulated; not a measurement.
{"formula": "HfS2", "space_group": "Fd-3m", "property": "surface energy and band edges", "of": {"face": "(1 1 0)", "termination": "half a plane of HfS2, with HfS2 at 1.83 Å beneath it as cut"}, "method": {"name": "r²SCAN on a slab, with HSE06 for the band edges that are marked so", "program": "dft", "known_error": "In our tests on ten faces, ionisation energies were on average 0.4 eV off in HSE06 and 0.8 in r²SCAN, and up to 1.1 and 1.7 too low (MgO), and seven faces' affinities 0.3 and 0.4 eV off on average, and up to 0.9 and 1.2; the surface energy is untested."}, "notes": ["The band edges are the crystal's own, and leave out the face's states in the gap.", "The cut leaves half of one plane on each side, and a face that ends in a whole plane can have very different values.", "The cut breaks 10.5 Hf–S (2.55 Å) bonds per nm², for the two new faces together.", "The slab is bare and stoichiometric. A learned potential (PET-OMat) chose its cut and starting positions, from which r²SCAN relaxed it, with its middle held. A reconstruction may have been missed.", "The values leave out spin–orbit coupling."], "structure": {"origin_choice": 2, "cell": {"a": 10.359}, "sites": [["Hf", "16c", 0, 0, 0], ["S", "32e", 0.246, 0.246, 0.246]], "relaxed_in": "r²SCAN", "starting_structure": "a calculated one from the Alexandria database", "slab": {"atoms": 60, "thickness_A": 18.3, "surface_cell": {"a": 7.33, "b": 10.36, "gamma": 90.0}}}, "values": {"surface_energy_J_per_m2": 0.77, "ionisation_energy_eV": 6.55, "electron_affinity_eV": 5.6, "ionisation_energy_hse06_eV": 6.88, "electron_affinity_hse06_eV": 5.45, "gap_at_face_eV": 0.81, "filled_surface_states_above_valence_top_eV": 0.14, "tensile_surface_stress_averaged_over_directions_N_per_m": 0.0, "outer_atoms_move_out_from_slab_middle_A": {"S": 0.12, "Hf": -0.54}}, "ground_state": {"method": "r²SCAN", "program": "dft", "energy_above_hull_meV_per_atom": 9, "magnetic_order": "none"}, "notes_on_the_results": {"notes": ["The remaining notes are on the crystal's structure and ground state.", "The crystal lies 9 meV per atom above another structure of this formula, one from the Materials Project in space group P-3m1.", "At its size, the gap in r²SCAN is typically 20 to 40% too narrow, by our tests, and can be under half the real one."]}, "run_times": {"this_property": ["The learned potential PET-OMat, first guess at the structure, which DFT may not use (12 atoms): 8 s on 4 vCPUs (Intel Xeon).", "The learned potential PET-OMat, screening and relaxations of candidate slabs, 3 runs (at most 128 atoms): from 78 s (1 face) to 4.8 min (8 faces) on 16 vCPUs (AMD EPYC), summing to 8.1 min.", "r²SCAN relaxation in a fixed cell, 6 runs (cell with vacuum): from 18 s (24 atoms, 16 k-points, 4 steps) to 1.8 min (72 atoms, 8 k-points, 6 steps) on 16 vCPUs (AMD EPYC), summing to 5.4 min.", "r²SCAN single point, 7 runs: from 18 s (12 atoms, 112 k-points) to 61 s (24 atoms, 72 k-points) on 4 vCPUs (AMD EPYC), summing to 3.8 min.", "r²SCAN single point, 5 runs (cell with vacuum): from 18 s (36 atoms, 12 k-points) to 59 s (60 atoms, 12 k-points) on 16 vCPUs (AMD EPYC), summing to 3.1 min.", "r²SCAN single point with band energies, 3 runs (cell with vacuum): from 22 s (36 atoms, 16 k-points, bands at 10 k-points) to 1.7 min (72 atoms, 12 k-points, bands at 14 k-points) on 16 vCPUs (AMD EPYC), summing to 3.2 min.", "r²SCAN single point with band energies (12 atoms, 4×4×4 k-mesh, bands at 1 k-point): 10 s on 4 vCPUs (AMD EPYC).", "HSE06 single point (12 atoms, 4×4×4 k-mesh): 16 s on 16 vCPUs (AMD EPYC).", "HSE06 single point, 3 runs (cell with vacuum): from 4.6 min (24 atoms, 9 k-points) to 85 min (48 atoms, 6 k-points) on 16 vCPUs (AMD EPYC), summing to 1.9 h.", "Together these used 36 vCPU-hours.", "These runs were for 3 cuts of its faces together."]}}